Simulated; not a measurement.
{"formula": "Ti2NbAuC", "space_group": "P4/mmm", "property": "Mössbauer parameters", "of": {"nucleus": "197Au"}, "method": {"name": "r²SCAN", "program": "dft", "known_error": "Those of linear gold(I) were 11 to 38% too small, and those of square-planar gold(III) up to 1.9 mm/s off, most of all where the measured one is near zero. These runs use the DFT code's usual PAW data, as the ground state did."}, "notes": ["The hyperfine field rests on the calculated magnetic order, leaves out its orbital and dipolar parts, which can be as large, and isn't given as a value. It has hardly been tested at this nucleus, and may be several times off.", "Spin–orbit coupling is left out, which can move the gradients at and beside Au. In our tests it moved some heavy elements' by next to nothing, and Bi's in Bi₂Se₃ by over half.", "The gradients are those of the magnetic state, whose order, uneven filling of the orbitals or slight distortion can give a site a gradient or an asymmetry that the structure's symmetry forbids.", "The line was fitted to shifts from −1.47 to +2.45 mm/s, so one outside that range may be further off."], "caution": "The crystal's structure or ground state is in some doubt; see the notes after the results.", "values": {"sites": {"Au": {"isomer_shift_mm_per_s": null, "quadrupole_splitting_mm_per_s": 0.66, "Vzz_1e21_V_per_m2": 6.21, "asymmetry": 0, "Vzz_axis": "along c", "contact_hyperfine_field_T": null}}}, "structure": {"cell": {"a": 4.184, "c": 4.262}, "sites": [["Ti", "2e", 0, 0.5, 0.5], ["Nb", "1a", 0, 0, 0], ["Au", "1c", 0.5, 0.5, 0], ["C", "1b", 0, 0, 0.5]], "relaxed_in": "r²SCAN", "starting_structure": "a calculated one from the Alexandria database"}, "ground_state": {"method": "r²SCAN", "program": "dft", "energy_above_hull_meV_per_atom": 75, "magnetic_order": "ferromagnetic"}, "notes_on_the_results": {"notes": ["The parameters are for atoms at rest. Velocities are for the γ ray of 77.3 keV. The splitting has the sign of eQVzz, for the ground level's tabulated quadrupole moment Q of +547 mb (Stone, IAEA, INDC(NDS)-0833, 2021).", "At Au the isomer shift comes out as +4.17 mm/s.", "At Au the calculation gives a contact hyperfine field of −36.2 T, counted as positive along the crystal's net spin moment.", "By Löwdin's projections in the DFT code, Au's d orbitals hold 9.50 electrons, and dxy + dx²−y² − (dxz + dyz)/2 − dz² is −0.01, with z along the axis of Vzz. These counts move charge from anions to cations, so they compare only between sites with like neighbours, and to about 0.03 electron. A positive imbalance makes Vzz more positive, but uneven p orbitals, which aren't counted, often outweigh it.", "The isomer shift is against a source in Pt, from the density at the nucleus by a straight line that is fitted to the measured shifts of 12 sites. It misses those by nearly a fifth of their range, so the shift isn't given as a value.", "The remaining notes are on the crystal's structure and ground state.", "DFT often gives a metal weak moments that the real one lacks, so this one's may not be real."]}, "run_times": {"this_property": ["r²SCAN single point with electric field gradients (5 atoms, 5,096 k-points, spin-polarised): 4.7 min on 4 vCPUs (Intel Xeon).", "r²SCAN single point with electric field gradients on a coarser k-mesh as a check (5 atoms, 2,420 k-points, spin-polarised): 1.9 min on 4 vCPUs (Intel Xeon).", "r²SCAN single point (5 atoms, 1,134 k-points, spin-polarised): 32 s on 4 vCPUs (AMD EPYC).", "Together these used 29 vCPU-minutes."]}}